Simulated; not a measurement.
{"formula": "Y3CrGa3Ge2", "space_group": "P-62m", "property": "Bader charges", "method": {"name": "r²SCAN, with Bader's analysis of the density", "program": "our DFT code", "known_error": "In our tests on over 100 crystals, our DFT code's and VASP's mean charges of an element differed by 0.01 e in the median, and by about 0.3 e at most, in perchlorates, where our DFT code's match a calculation with all the electrons."}, "notes": ["A Bader charge is not an oxidation state: in a salt it's usually smaller, and in an alloy it also counts how the atoms share the space.", "Our own script averages the atoms' charges, and gives any maximum of the density on a bond between two like atoms of a non-metal or metalloid to those atoms.", "Electrons between the atoms, as in an electride, count as an atom's unless the density has a maximum there.", "The remaining notes are on the crystal's structure and ground state.", "r²SCAN puts the magnetic metals Cr, Fe and Co too low in energy beside many of their compounds, so one that has been made can seem unstable, most of all where that element is among its competing phases.", "r²SCAN can give a metal moments that are too large, or that the real one lacks, and can choose the wrong order."], "values": {"mean_charges_e": {"Y": 1.58, "Cr": 0.01, "Ga": -0.56, "Ge": -1.54}, "mean_basin_volumes_Å3": {"Y": 16.1, "Cr": 16.2, "Ga": 20.8, "Ge": 26.3}}, "structure": {"cell": {"a": 7.02, "c": 4.202}, "sites": [["Y", "3f", 0.413, 0, 0], ["Cr", "1a", 0, 0, 0], ["Ga", "3g", 0.7615, 0, 0.5], ["Ge", "2d", "1/3", "2/3", 0.5]], "relaxed_in": "r²SCAN", "starting_structure": "a calculated one from the Alexandria database"}, "ground_state": {"method": "r²SCAN", "program": "our DFT code", "energy_above_hull_meV_per_atom": 43, "magnetic_order": "antiferromagnetic"}, "run_times": {"this_property": ["Our DFT code, r²SCAN single point with Bader charges (18 atoms, 294 k-points, spin-polarised): 55 s on 16 vCPUs (Intel Xeon)."]}}